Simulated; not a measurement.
{"formula": "NiAuZn", "space_group": "Cm", "property": "Bader charges", "method": {"name": "r²SCAN, with Bader's analysis of the density", "program": "our DFT code", "known_error": "In our tests on over 100 crystals, our DFT code's and VASP's mean charges of an element differed by 0.01 e in the median, and by about 0.3 e at most, in perchlorates, where our DFT code's match a calculation with all the electrons."}, "notes": ["Sites are numbered by element in the order of the structure's list, and are given only where an element's atoms differ by 0.05 e or more.", "A Bader charge is not an oxidation state: in a salt it's usually smaller, and in an alloy it also counts how the atoms share the space.", "Our own script averages the atoms' charges, and gives any maximum of the density on a bond between two like atoms of a non-metal or metalloid to those atoms.", "Electrons between the atoms, as in an electride, count as an atom's unless the density has a maximum there.", "The values leave out spin–orbit coupling."], "structure": {"cell": {"a": 8.38, "b": 3.812, "c": 5.4, "beta": 107.11}, "sites": [["Ni", "2a", 0, 0, 0], ["Ni", "2a", 0.3222, 0, 0.1606], ["Au", "2a", 0.3412, 0, 0.6841], ["Au", "2a", 0.6488, 0, 0.3259], ["Zn", "2a", 0.6769, 0, 0.8618], ["Zn", "2a", 0.9809, 0, 0.4696]], "relaxed_in": "r²SCAN", "starting_structure": "a calculated one from the Alexandria database"}, "values": {"mean_charges_e": {"Ni": 0.07, "Au": -0.59, "Zn": 0.52}, "charges_of_unlike_sites_e": {"Zn1": 0.5, "Zn2": 0.55}, "mean_basin_volumes_Å3": {"Ni": 11.6, "Au": 18.5, "Zn": 11.1}}, "ground_state": {"method": "r²SCAN", "program": "our DFT code", "energy_above_hull_meV_per_atom": 41, "magnetic_order": "none"}, "run_times": {"this_property": ["Our DFT code, r²SCAN single point with Bader charges (6 atoms, 972 k-points): 1.8 min on 4 vCPUs (Intel Xeon)."]}}